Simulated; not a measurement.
{"formula": "CsRbV2Cl8", "space_group": "R-3", "property": "magnetic ground state among collinear orders", "method": {"name": "r²SCAN+U+rVV10 (U = 1 eV on V)", "program": "dft", "known_error": "On oxides and halides with a U in our tests, it told rightly whether a magnet has a net moment or is an antiferromagnet in 158 of 184, missed measured ordered moments by 0.3 μB on average, and gave an order to 10 of 11 that really have none. Its competing phases and elements may have used any of our builds. Put on one zero, their energies agreed within 0.13 meV per atom in nine of ten, but about one magnetic run in fifty ended in another state."}, "notes": ["The moments are spins alone, and a site's is that within a sphere whose radius is about 0.4 of its atom's shortest bond.", "In our tests on five chlorides and bromides, the gap in r²SCAN with a U was up to 1.5 eV too narrow."], "caution": "Some of these results are doubtful; see the notes after them.", "structure": {"cell": {"a": 6.861, "c": 27.826}, "sites": [["Cs", "3a", 0, 0, 0], ["Rb", "3b", 0, 0, 0.5], ["V", "6c", 0, 0, 0.2575], ["Cl", "6c", 0, 0, 0.3379], ["Cl", "18f", -0.0031, 0.4036, 0.4363]], "relaxed_in": "r²SCAN+U+rVV10 (U = 1 eV on V)", "starting_structure": "a calculated one from the Alexandria database"}, "values": {"magnetic_order": "ferromagnetic", "kind_of_order_is_decided_in_this_method": false, "net_moment_μB_per_formula_unit": 4.0, "magnetisation_T": 0.12, "site_moments_μB": {"V": 1.66}, "list_of_orders": [{"order": "spins opposed in none of the V–V pairs at 5.79 Å and all at 6.42 Å", "energy_meV_per_magnetic_atom": 0.0}, {"order": "parallel spins", "energy_meV_per_magnetic_atom": 0}, {"order": "spins opposed in all of the V–V pairs at 5.79 Å and all at 6.42 Å", "energy_meV_per_magnetic_atom": 0.0}, {"order": "spins opposed in all of the V–V pairs at 5.79 Å and none at 6.42 Å", "energy_meV_per_magnetic_atom": 0.1}]}, "ground_state": {"method": "r²SCAN+U+rVV10", "program": "dft", "energy_above_hull_meV_per_atom": 96}, "notes_on_the_results": {"notes": ["By their coarse meshes of k-points, the list's energies can be several meV off.", "The lowest orders that were compared lie within 1 meV per magnetic atom of each other, so in this method the crystal would order only below about 10 K, if at all, unless other pairs of spins couple more strongly.", "The magnetic order is undecided, since the lowest states are too close to rank with confidence. One of them has opposed spins and no net moment, and the values are for another.", "This is the lowest state found from nine collinear starts. The list's distances and energies, per V, are from rougher runs with fewer k-points, on the structure relaxed from parallel spins. The gap depends on the order: in r²SCAN+U+rVV10 and on the same k-points, another state, with opposed spins and no net moment, has a gap that is 0.12 eV wider. The list leaves out further states, from +0.5 up.", "The electrons with a U may settle in several states, and this is the lowest that a search found in this cell."]}}